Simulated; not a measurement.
{"title": "the dangling bond of (*Si)(*SiH)₂Si• taking F from XeF₂, on Si(110), with one H on each top Si atom", "sort": "a dangling bond's halogenation", "process": "chemical etching, by neutral molecules or atoms in a vacuum, with no ions, light or solvent", "equation": "(*Si)(*SiH)₂Si• + XeF₂(g) → (*Si)(*SiH)₂SiF + XeF(g)", "notation": "A star marks an atom that is bound to the rest of the solid, a dot a dangling bond, and (g) one molecule or atom in the gas.", "surface": "Si(110), with one H on each top Si atom. On the reacting Si atom, H was taken off, which leaves a dangling bond.", "molecules": ["XeF₂, xenon difluoride"], "series": [{"series": "A dangling bond takes a halogen from a molecule (the surface: Si(110), with one H on each top Si atom; the site: 1; the atom's end groups: none; the atom's bonds to the solid: 3)", "what_changes": "the etchant", "here": "XeF₂"}, {"series": "A dangling bond takes a halogen from a molecule (the etchant: XeF₂; the atom's end groups: none; the atom's bonds to the solid: 3)", "what_changes": "the surface and its site", "here": "Si(110), with one H on each top Si atom; site 1; (*Si)(*SiH)₂Si"}], "method": {"slab": "The slab was cut from the bulk crystal, with 5 atomic layers and an H-capped back. The lowest layer and its H are held. For this record DFT relaxed all but the 24 held atoms of the slab's 83 (Si₆₀H₂₃), in a periodic cell of 11.53 by 10.87 Å at 90° (1.25 nm²) that is 27.5 Å high. The cell's sides and the held atoms' places were set beforehand, with our DFT code, another plane-wave PAW code.", "dft": "Plane-wave PAW DFT in VASP 6.6.1, with a cutoff of 500 eV, a 2×2 mesh of k-points shifted from Γ by 0.5 and 0.5 of a step, Gaussian smearing of 0.01 eV and a dipole correction. Each gas is one molecule in a box, at the same cutoff. The PAW datasets are VASP's F_GW_new, H_GW, Si and Xe_GW, whose projectors are applied in real space on slabs. Structures were converged on r²SCAN+rVV10's own forces, to 0.03 eV/Å unless a doubt says otherwise, by our optimiser, in which a learned potential only chooses the next point. Each energy is then a single point from a fresh start, with its total moment held at a whole number. Where a closed shell on a slab had orbitals that polarise easily, or a narrow gap, a start with opposed moments was tried too, and a triplet if that won, if the gap was narrow or, in r²SCAN+rVV10, if one atom had filled and empty levels close together. A molecule with a small gap was tried at other total moments. Other methods began from r²SCAN+rVV10's moments, and on a slab kept an open shell's total. The lowest state is given, and that search can miss a lower one. The values in HSE06-D3(BJ), rev-vdW-DF2 and RPBE are such single points on r²SCAN+rVV10's structures, and not those methods' own minima or saddles. RPBE has no dispersion term, so can put a state that dispersion binds, as it does a large adsorbed molecule, far too high. Short launches in RPBE start each run, seed its spins, and print the charges of r²SCAN+rVV10's orbitals, which they then hold still. Their energies and forces, of which VASP can warn, aren't used. HSE06's exact exchange is on VASP's coarser grid (PRECFOCK = Fast), which by an estimate puts about 1% of such cases off by 0.02 to 0.05 eV, or over 10% of a small value.", "search": "Paths were searched with the potential PET-MAD (PET-MAD-S 1.6, learned from r²SCAN without spin), with D3(BJ) added. From 1 choice of reacting atoms it relaxed 80 poses with the bonds half made, tried to climb from 5 of them to saddles, and drove the bonds from 10 other starts, and found 10 paths, repeats included. 3 of the lowest paths were then tried in DFT. The record gives one that runs downhill from the gas if there is one, and otherwise the lowest, preferring those without side reactions. Each saddle has a negative curvature in DFT, and was followed down on both sides. A lower path, or another reaction altogether, may exist. Any barrier between the gas and the path's start wasn't searched for in DFT. Beside those counts, a second search from 20 new starts, with another learned potential, offered DFT two further paths. The lowest product was also sought by a second search, from new starts.", "zero_point_terms": "They are harmonic, from the vibrations of 9 atoms at and around the reacting bonds, with all the others held. DFT's are from central differences of 0.03 Å, which soften the turning of an X–H, so that a free H₂'s or HF's reads up to about 200i cm⁻¹. "}, "known_errors": ["For five abstractions of H from silanes and germane by H or Br atoms in the gas, whose measured activation energies are 0.03 to 0.22 eV, r²SCAN+rVV10 and HSE06-D3(BJ) gave no barrier, and CCSD(T) on r²SCAN+rVV10's paths was 67% too low, so all missed our mark. These checks, and any counts of repeated searches, are from calculations in our DFT code, another code. The quickest 26 of 28 steps that were searched afresh in both codes had the same sort of outcome, though in one a search found only a part of the path. Their r²SCAN+rVV10 barriers and other energies differed by a mean 0.018 eV (under 2%), and by at most 0.05 eV but for two reaction energies (0.13 and 0.28 eV), whose searches probably found different products. The other 2 weren't compared.", "In a random 44 steps with a whole barrier, a harder search from another seed moved that by a mean 0.04 eV (3%), and lowered no highest saddle by over 0.05 eV, but in two it found only a barrier 0.3 or 0.5 eV (5 or 48%) higher. Of eight with a partial or stray path, it lowered one by 1.05 eV (75% of those barriers' mean). Of 11 with no barrier, it gave a saddle in one. ", "Energies are electronic ones, extrapolated to no smearing, with no zero-point, thermal or entropy terms and no spin–orbit coupling. They hold for this slab and coverage, and the slab's size wasn't varied for this case."], "doubts": ["Semilocal DFT spreads an unpaired electron too widely, which usually lowers a radical's barriers, and can remove them.", "Some of these results are doubtful; see the notes after them."], "reacting_bonds": {"mechanism_searched": "The reacting Si atom takes F from the molecule, whose rest leaves as a radical.", "site_and_mechanism": "directly", "bonds_to_form": ["Si49–F85"], "bonds_to_break": ["F85–Xe84"]}, "outcome": "One saddle was found on the path. The step's largest rise is from the path's end to the products apart.", "values": [{"quantity": "barrier", "definition": "The energy of the saddle less that of the path's start.", "eV": {"r²SCAN+rVV10": 0.02, "HSE06-D3(BJ)": 0.11, "rev-vdW-DF2": -0.04, "RPBE": 0.1}, "agreement": "The slab's 3 methods with dispersion disagree on the sign, and span 0.15 eV.", "zero_point_term_to_add_eV": {"r²SCAN+rVV10": -0.03}}, {"quantity": "saddle's energy from the gas", "definition": "The energy of the saddle less that of the reactants apart. It's negative where the saddle lies below the gas's level.", "eV": {"r²SCAN+rVV10": -0.28, "HSE06-D3(BJ)": -0.21, "rev-vdW-DF2": -0.36, "RPBE": 0.23}, "agreement": "The slab's 3 methods with dispersion agree on the sign, and span 0.15 eV, or 54% of r²SCAN+rVV10's value. RPBE, without dispersion, has the opposite sign to r²SCAN+rVV10.", "zero_point_term_to_add_eV": {"r²SCAN+rVV10": -0.02}}, {"quantity": "reverse barrier, with further reactions", "definition": "The energy of the saddle less that of the path's end. It isn't that of the equation as written, since other bonds have changed too (in the path's end, Si50–F86 formed, and Si45–Si50 and Xe84–F86 parted).", "eV": {"r²SCAN+rVV10": 5.91, "HSE06-D3(BJ)": 6.01, "rev-vdW-DF2": 5.39, "RPBE": 5.65}, "agreement": "The slab's 3 methods with dispersion span 0.62 eV, or 10% of r²SCAN+rVV10's value.", "zero_point_term_to_add_eV": {"r²SCAN+rVV10": -0.07}}, {"quantity": "largest rise, with further reactions", "definition": "Each method's own largest rise from one state to a later one, between the reactants and the products, among the states that it calculated. In r²SCAN+rVV10 it's from the path's end to the products apart. It isn't that of the equation as written, since other bonds have changed too (in the path's end, Si50–F86 formed, and Si45–Si50 and Xe84–F86 parted).", "eV": {"r²SCAN+rVV10": 2.92, "HSE06-D3(BJ)": 2.96, "rev-vdW-DF2": 2.77, "RPBE": 2.47}, "agreement": "The slab's 3 methods with dispersion span 0.19 eV, or 7% of r²SCAN+rVV10's value.", "zero_point_term_to_add_eV": {"r²SCAN+rVV10": -0.05}}, {"quantity": "adsorption energy", "definition": "The energy of the path's start less that of the reactants apart. It's negative where the gas binds, before it reacts. Only places near the reacting sites were searched.", "eV": {"r²SCAN+rVV10": -0.3, "HSE06-D3(BJ)": -0.32, "rev-vdW-DF2": -0.32, "RPBE": 0.13}, "agreement": "The slab's 3 methods with dispersion agree on the sign, and span 0.02 eV, or 7% of r²SCAN+rVV10's value. RPBE, without dispersion, has the opposite sign to r²SCAN+rVV10.", "zero_point_term_to_add_eV": {"r²SCAN+rVV10": 0.0}}, {"quantity": "reaction energy", "definition": "The energy of the products apart less that of the reactants apart. It's negative where the step releases energy. The surface after was relaxed from this path's end, and may not be in its lowest form.", "eV": {"r²SCAN+rVV10": -3.26, "HSE06-D3(BJ)": -3.27, "rev-vdW-DF2": -2.98, "RPBE": -2.95}, "agreement": "The slab's 3 methods with dispersion agree on the sign, and span 0.29 eV, or 9% of r²SCAN+rVV10's value. RPBE, without dispersion, has the same sign as r²SCAN+rVV10.", "zero_point_term_to_add_eV": {"r²SCAN+rVV10": 0.0}}, {"quantity": "reaction energy before anything leaves, with further reactions", "definition": "The energy of the path's end less that of the reactants apart. It isn't that of the equation as written, since other bonds have changed too (in the path's end, Si50–F86 formed, and Si45–Si50 and Xe84–F86 parted).", "eV": {"r²SCAN+rVV10": -6.18, "HSE06-D3(BJ)": -6.22, "rev-vdW-DF2": -5.75, "RPBE": -5.42}, "agreement": "The slab's 3 methods with dispersion agree on the sign, and span 0.47 eV, or 8% of r²SCAN+rVV10's value. RPBE, without dispersion, has the same sign as r²SCAN+rVV10.", "zero_point_term_to_add_eV": {"r²SCAN+rVV10": 0.04}}, {"quantity": "desorption energy of what leaves, with further reactions", "definition": "The energy of the products apart less that of the path's end. It includes the surface's relaxation afterwards, and no barrier to it was searched for. It isn't that of the equation as written, since other bonds have changed too (in the path's end, Si50–F86 formed, and Si45–Si50 and Xe84–F86 parted).", "eV": {"r²SCAN+rVV10": 2.92, "HSE06-D3(BJ)": 2.96, "rev-vdW-DF2": 2.77, "RPBE": 2.47}, "agreement": "The slab's 3 methods with dispersion agree on the sign, and span 0.19 eV, or 7% of r²SCAN+rVV10's value. RPBE, without dispersion, has the same sign as r²SCAN+rVV10.", "zero_point_term_to_add_eV": {"r²SCAN+rVV10": -0.05}}], "rate_constants": {"about": "log₁₀ of rates in s⁻¹ over one saddle at one site, by harmonic transition-state theory. Each takes its method's energies, and r²SCAN+rVV10's quantum vibrations of the atoms that the zero-point terms cover, with those under 50 cm⁻¹ raised to that. The spread is that of the methods with dispersion. It isn't the whole error, since tunnelling, other paths, anharmonic motion and the other atoms' entropy are left out. None is given where a barrier is too low for the theory, or from a molecule that the method binds by under 3kT. They haven't been checked against measurements, and aren't rates of growth or etching.", "tables": [{"of": "From the gas over the saddle. It's for a free site and an ideal gas at 1 Torr, and holds while adsorbed molecules mostly desorb again. None is given where they would mostly fill the site.", "rates": [{"celsius": 250, "log10_per_second": {"r²SCAN+rVV10": null, "HSE06-D3(BJ)": 4.5, "rev-vdW-DF2": null, "RPBE": 0.3}}, {"celsius": 600, "log10_per_second": {"r²SCAN+rVV10": 4.4, "HSE06-D3(BJ)": 4.0, "rev-vdW-DF2": null, "RPBE": 1.5}}]}, {"of": "From the path's start over the saddle. The molecule can desorb instead, so this doesn't rank gases by how readily they react. Another stretch of the step rises by more than this barrier, so the whole step can be slower.", "rates": [{"celsius": 25, "log10_per_second": {"r²SCAN+rVV10": null, "HSE06-D3(BJ)": 11.1, "rev-vdW-DF2": null, "RPBE": null}}, {"celsius": 250, "log10_per_second": {"r²SCAN+rVV10": null, "HSE06-D3(BJ)": 11.8, "rev-vdW-DF2": null, "RPBE": null}}, {"celsius": 600, "log10_per_second": {"r²SCAN+rVV10": null, "HSE06-D3(BJ)": 12.2, "rev-vdW-DF2": null, "RPBE": null}}]}]}, "notes": ["A separate search over sites and conformers found no product of this equation alone that lies more than 0.05 eV below this path's.", "In the potential, 10 of the 10 paths that were found reached the product with no saddle."], "states": {"about": "All of these are r²SCAN+rVV10's, unless a key names another method. An atom's number is its place in the cell, and a bonded neighbour is any atom within about 1.3 times the sum of the covalent radii, which at a saddle can be a mere contact. Energies count from the surface before the step, with any arriving gas far away. An imaginary wavenumber is from DFT's curvature along a direction that the optimiser's model gave, so its size is roughly a lower limit. Stiff vibrations are the harmonic ones above 1300 cm⁻¹, of the atoms around the reacting bonds alone. An atom's moment is that within its Voronoi cell. A slab's gap and edges are those of the whole thin slab at its k-points, surface states and underside included, so they aren't the material's own. Those points omit Γ, so they can overstate even the slab's gap, and serve only to compare states. Where a molecule has no bound empty level, its LUMO is a state of its box. The dipole is the whole cell's, and is positive where its positive end is on top. Bader's charges are left out where their basins were doubtful, and on a slab with covalent bonds between like atoms, where their signs can mislead. Hirshfeld's are on another scale, and are usually several times smaller. ", "in_order": [{"state": "the surface before the step", "is": "a minimum", "stiff_vibrations_per_cm": [2150, 2152], "bonded_neighbours_Å": {"Si49": "Si58 2.33, Si56 2.33, Si46 2.33"}, "hirshfeld_charges_e": {"Si49": 0.02}, "moments_muB": {"cell": 1.0, "Si49": 0.66}, "gap_eV": {"r²SCAN+rVV10": 1.21, "HSE06-D3(BJ)": 1.57}, "band_edges_from_the_vacuum_eV": {"r²SCAN+rVV10": {"highest_filled": -5.07, "lowest_empty": -3.87}, "HSE06-D3(BJ)": {"highest_filled": -5.28, "lowest_empty": -3.71}}, "dipole_e_Å": -0.01}, {"state": "the arriving gas", "is": "a molecule of XeF₂", "lengths_Å": {"F85–Xe84": 2.0}, "bonded_neighbours_Å": {"Xe84": "F86 2.00, F85 2.00", "F85": "Xe84 2.00"}, "hirshfeld_charges_e": {"Xe84": 0.55, "F85": -0.28}, "homo_lumo_gap_eV": {"r²SCAN+rVV10": 4.63, "HSE06-D3(BJ)": 5.95}}, {"state": "the path's start", "is": "a minimum", "energy_eV": -0.3, "lengths_Å": {"Si49–F85": 3.19, "F85–Xe84": 2.02}, "stiff_vibrations_per_cm": [2162, 2164], "bonded_neighbours_Å": {"Si49": "Si56 2.32, Si58 2.32, Si46 2.33", "Xe84": "F86 2.02, F85 2.02", "F85": "Xe84 2.02"}, "hirshfeld_charges_e": {"Si49": 0.01, "Xe84": 0.56, "F85": -0.26}, "moments_muB": {"cell": 1.0, "Si49": 0.59}, "gap_eV": {"r²SCAN+rVV10": 0.92, "HSE06-D3(BJ)": 1.36}, "dipole_e_Å": -0.04}, {"state": "the saddle", "is": "a saddle", "energy_eV": -0.28, "lengths_Å": {"Si49–F85": 2.67, "F85–Xe84": 2.09}, "angles_deg": {"Xe84–F85–Si49": 94}, "stiff_vibrations_per_cm": [2170, 2171], "bonded_neighbours_Å": {"Si49": "Si56 2.32, Si58 2.32, Si46 2.34", "Xe84": "F86 2.06, F85 2.09", "F85": "Xe84 2.09"}, "hirshfeld_charges_e": {"Si49": 0.04, "Xe84": 0.53, "F85": -0.26}, "moments_muB": {"cell": 1.0, "Si49": 0.47, "Xe84": 0.11}, "gap_eV": {"r²SCAN+rVV10": 0.76, "HSE06-D3(BJ)": 1.17}, "dipole_e_Å": -0.18}, {"state": "the path's end", "is": "a minimum", "energy_eV": -6.18, "lengths_Å": {"Si49–F85": 1.62, "F85–Xe84": 3.46}, "stiff_vibrations_per_cm": [2150, 2153], "bonded_neighbours_Å": {"Si49": "F85 1.62, Si56 2.34, Si46 2.34, Si58 2.35", "Xe84": "none", "F85": "Si49 1.62"}, "hirshfeld_charges_e": {"Si49": 0.17, "Xe84": 0.05, "F85": -0.19}, "moments_muB": {"cell": 1.0, "Si45": 0.56}, "gap_eV": {"r²SCAN+rVV10": 1.09, "HSE06-D3(BJ)": 1.44}, "dipole_e_Å": -0.31, "other_bonds_since_the_reactants": "Si50–F86 formed, and Si45–Si50 and Xe84–F86 parted"}, {"state": "the surface after the step", "is": "a minimum", "lengths_Å": {"Si49–F85": 1.62}, "stiff_vibrations_per_cm": [2147, 2149], "bonded_neighbours_Å": {"Si49": "F85 1.62, Si58 2.34, Si56 2.34, Si46 2.35", "F85": "Si49 1.62"}, "hirshfeld_charges_e": {"Si49": 0.18, "F85": -0.19}, "gap_eV": {"r²SCAN+rVV10": 2.08, "HSE06-D3(BJ)": 2.51}, "band_edges_from_the_vacuum_eV": {"r²SCAN+rVV10": {"highest_filled": -5.45, "lowest_empty": -3.37}, "HSE06-D3(BJ)": {"highest_filled": -5.7, "lowest_empty": -3.18}}, "dipole_e_Å": -0.1}, {"state": "the leaving gas", "is": "a molecule of XeF", "bonded_neighbours_Å": {"Xe84": "F86 2.34"}, "hirshfeld_charges_e": {"Xe84": 0.25}, "moments_muB": {"molecule": 1.0, "F86": 0.61, "Xe84": 0.39}, "homo_lumo_gap_eV": {"r²SCAN+rVV10": 2.29, "HSE06-D3(BJ)": 3.51}}]}, "structures": {"about": "Positions in Å of the reacting groups and the atoms that hold them, with the vacuum along +z. The minima and saddles are r²SCAN+rVV10's. The slab is periodic in its plane, so two bonded atoms may be printed a cell apart.", "the path's start": "Si46 5.76 2.71 12.96; Si49 5.77 4.14 14.79; Si50 5.77 -1.34 14.90; Si56 3.84 5.43 14.88; Si58 7.69 5.43 14.88; Xe84 5.81 2.28 18.03; F85 5.92 4.30 17.97; F86 5.70 0.27 18.11", "the saddle": "Si46 5.77 2.70 12.97; Si49 5.77 4.18 14.78; Si50 5.77 -1.34 14.91; Si56 3.83 5.45 14.88; Si58 7.71 5.45 14.88; Xe84 5.77 2.27 17.71; F85 5.74 4.35 17.45; F86 5.81 0.24 18.02", "the path's end": "Si46 5.77 2.71 12.94; Si49 5.76 4.08 14.84; Si50 5.77 -0.88 15.76; Si56 3.84 5.43 14.88; Si58 7.69 5.41 14.90; Xe84 7.70 3.46 18.94; F85 5.72 3.08 16.12; F86 5.77 -0.58 17.34"}, "notes_on_the_results": {"doubts": ["By the path's end, Si50–F86 formed, and Si45–Si50 and Xe84–F86 parted too. The equation doesn't show that, and the energies include it.", "One of the potential's lowest adsorbed complexes reacted as DFT relaxed it, by this step or another, so there may be a way with no barrier."]}, "run_times": ["r²SCAN+rVV10 relaxation in VASP, with the learned potential PET-MAD choosing the steps, 7 runs (83 to 86 atoms): 417 to 12,330 s each on 32 vCPUs (AMD EPYC).", "r²SCAN+rVV10 single point in VASP, after a rough start in RPBE, 10 runs (83 to 86 atoms): 381 to 1,972 s each on 32 vCPUs (AMD EPYC, Intel Xeon).", "search for the step's paths with the learned potential PET-MAD and D3(BJ) (86 atoms): 1,053 s on 16 vCPUs (AMD EPYC).", "starts for a second search with the learned potential PET-MAD and D3(BJ) (86 atoms): 306 s on 8 vCPUs (AMD EPYC).", "searches for saddles and their ends with a learned potential, and not DFT (86 atoms): 129 s on one shared H100.", "single points on a second search's paths with the learned potential PET-MAD and D3(BJ) (86 atoms): 77 s on 4 vCPUs (AMD EPYC).", "r²SCAN+rVV10 relaxation of a molecule in VASP, with the learned potential PET-MAD choosing the steps, 2 runs (2 to 3 atoms): 250 to 474 s each on 8 vCPUs (AMD EPYC, Intel Xeon).", "r²SCAN+rVV10 single point of a molecule in VASP, after a rough start in RPBE, 2 runs (2 to 3 atoms): 128 to 679 s each on 8 vCPUs (AMD EPYC, Intel Xeon).", "r²SCAN+rVV10 search for saddles and their ends in VASP, with the learned potential PET-MAD choosing the steps (86 atoms): 35,072 s on 32 vCPUs (AMD EPYC).", "search for the lowest product with the learned potential PET-MAD and D3(BJ) (86 atoms): 98 s on 16 vCPUs (AMD EPYC).", "first guesses at the step's saddles with the learned potential PET-MAD and D3(BJ) (86 atoms): 241 s on 16 vCPUs (Intel Xeon).", "relaxations with a learned potential, and not DFT (84 atoms): 5 s on one shared H100.", "checks of the proposed structures with the learned potential PET-MAD and D3(BJ) (86 atoms): 16 s on 8 vCPUs (Intel Xeon).", "rev-vdW-DF2 single point of a molecule in VASP, after a rough start in RPBE, 2 runs (2 to 3 atoms): 49 to 158 s each on 8 vCPUs (AMD EPYC, Intel Xeon).", "RPBE single point of a molecule in VASP, after a rough start in RPBE, 2 runs (2 to 3 atoms): 28 to 89 s each on 8 vCPUs (AMD EPYC, Intel Xeon).", "HSE06-D3(BJ) single point of a molecule in VASP, after a rough start in RPBE, 2 runs (2 to 3 atoms): 43 to 282 s each on 8 vCPUs (AMD EPYC, Intel Xeon).", "rev-vdW-DF2 single point in VASP, after a rough start in RPBE, 4 runs (83 to 86 atoms): 231 to 1,059 s each on 32 vCPUs (AMD EPYC).", "RPBE single point in VASP, after a rough start in RPBE, 4 runs (83 to 86 atoms): 193 to 351 s each on 32 vCPUs (AMD EPYC).", "HSE06-D3(BJ) single point in VASP, after a rough start in RPBE, 5 runs (83 to 86 atoms): 947 to 3,009 s each on 32 vCPUs (AMD EPYC, Intel Xeon).", "rev-vdW-DF2 single point in VASP, after a rough start in RPBE (84 atoms): 247 s on 16 vCPUs (AMD EPYC).", "RPBE single point in VASP, after a rough start in RPBE (84 atoms): 208 s on 16 vCPUs (AMD EPYC).", "r²SCAN+rVV10 force constants by finite differences in VASP, 5 runs (83 to 86 atoms): 4,668 to 8,306 s each on 32 vCPUs (AMD EPYC).", "r²SCAN+rVV10 force constants by finite differences in VASP, 2 runs (2 to 3 atoms): 507 to 854 s each on 8 vCPUs (AMD EPYC, Intel Xeon)."]}